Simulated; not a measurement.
{"formula": "Li3PrP2", "space_group": "P-3m1", "property": "effective masses", "method": {"name": "r²SCAN without spin–orbit coupling or phonons, as the bare bands' conductivity masses, averaged over each edge's carriers at 300 K", "program": "Our DFT code and BoltzTraP2 26.3.1", "known_error": "We have no test with 4f electrons in the core, and in our tests against HSE06 with spin–orbit coupling, r²SCAN's mean masses were 8% off for the electrons of 12 semiconductors and 13% off for the holes of nine, which were mostly too light."}, "notes": ["A carrier's mass is the harmonic mean over directions.", "The distance to the next band is the least at one k-point, among the states within 0.1 eV of the edge.", "Real 4f levels, which are left out, can lie within the gap, and then take the place of a band edge.", "The remaining notes are on the crystal's structure and ground state.", "Pr is calculated as trivalent, with its 4f electrons held in the core, so their moment and levels are left out. Its PAW file is pslibrary's, regenerated with an added f projector that was set by agreement with VASP."], "caution": "The crystal's structure or ground state is in some doubt; see the notes after the results.", "structure": {"cell": {"a": 4.203, "c": 6.831}, "sites": [["Li", "1a", 0, 0, 0], ["Li", "2d", "1/3", "2/3", 0.1404], ["Pr", "1b", 0, 0, 0.5], ["P", "2d", "1/3", "2/3", 0.7614]], "relaxed_in": "r²SCAN", "starting_structure": "a calculated one, made by putting other elements into a structure from the Materials Project or the Crystallography Open Database and relaxing it with the learned potential PET-OMat"}, "values": {"electron_mass_mₑ": 0.31, "electron_masses_by_direction_mₑ": {"in the ab plane": 0.27, "along c": 0.42}, "electron_density_of_states_mass_mₑ": 0.85, "effective_density_of_conduction_states_at_300_K_per_cm3": 2e+19, "conduction_bottom_at": "L", "distance_to_the_next_conduction_band_eV": 2.52, "hole_mass_mₑ": 0.39, "hole_masses_by_direction_mₑ": {"in the ab plane": 1.1, "along c": 0.17}, "hole_density_of_states_mass_mₑ": 0.61, "effective_density_of_valence_states_at_300_K_per_cm3": 1.2e+19, "valence_top_at": "Γ", "distance_to_the_next_valence_band_eV": 0.1}, "ground_state": {"method": "r²SCAN", "program": "our DFT code", "energy_above_hull_meV_per_atom": 0, "magnetic_order_without_4f_moments": "none"}, "repeats": [{"of": "a calculation of effective masses", "report": ["Carrier masses, on the structure that our DFT code relaxed, by BoltzTraP2 on VASP's bands in r²SCAN without spin–orbit coupling, whose gap is 0.45 eV. They are averaged over the carriers in all of a band edge's valleys at 300 K, with one relaxation time.", "Electrons, whose edge lies at L: 0.27 mₑ in the ab plane and 0.42 along c, with a harmonic mean of 0.31. Their density-of-states mass, with all bands and valleys, is 0.85 mₑ. At the edge's own wavevector, the next band lies 2.66 eV higher. Among the states within 0.1 eV of the edge, that vertical distance falls to about 2.49 eV.", "Holes, whose edge lies at Γ: 1.19 mₑ in the ab plane and 0.17 along c, with a harmonic mean of 0.40. Their density-of-states mass, with all bands and valleys, is 0.65 mₑ. At the edge's own wavevector, the next band lies 0.17 eV lower. Among the states within 0.1 eV of the edge, that vertical distance falls to about 0.10 eV.", "Each run chooses its own uniform k-mesh, which here has 600 points, so part of any difference from another run may be the mesh's.", "The f projector that our DFT code uses for Pr was set by agreement with VASP, so the two codes aren't wholly independent here."], "run_times": {"this_calculation": ["BoltzTraP2, band interpolation and Boltzmann transport (6 atoms, 4 bands, 545 irreducible k-points): 6 s on 4 vCPUs (Intel Xeon)."]}}], "notes_on_the_results": {"notes": ["The remaining notes are on the crystal's structure and ground state.", "In r²SCAN, a gap as narrow as this crystal's is often half the real one, or less."]}, "run_times": {"this_property": ["Our DFT code, r²SCAN single point with band energies, 5 runs (6 atoms, 288 k-points): from 8 s (bands at 72 k-points) to 13 s (bands at 320 k-points) on 4 vCPUs (Intel Xeon), summing to 56 s.", "BoltzTraP2, band interpolation and Boltzmann transport (6 atoms, 4 bands, 540 irreducible k-points): 8 s on 4 vCPUs (AMD EPYC).", "Together these used 4.3 vCPU-minutes."]}}